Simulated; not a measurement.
{"formula": "Ba2GeSi2", "space_group": "C2/m", "property": "electric field gradients and quadrupole couplings", "method": {"name": "r²SCAN", "program": "dft", "known_error": "In our tests on 74 crystals, 83 quadrupole couplings of various elements lay typically 10% from the measured ones, and within 25% four times in five, though small ones can be far off."}, "notes": ["The gradients are for atoms at rest. Vzz is the tensor's principal value of largest size. A coupling is the size of eQVzz/h, for the isotope's tabulated quadrupole moment Q (Stone, IAEA, INDC(NDS)-0833, 2021). A site's number counts its element's sites in the structure's order."], "caution": "Some of these results are doubtful; see the notes after them.", "structure": {"cell": {"a": 12.302, "b": 4.76, "c": 10.828, "beta": 113.54}, "sites": [["Ba", "4i", 0.1149, 0, 0.4139], ["Ba", "4i", 0.2803, 0, 0.8506], ["Ge", "4i", 0.4507, 0, 0.1837], ["Si", "4i", 0.0299, 0, 0.91], ["Si", "4i", 0.4089, 0, 0.3874]], "relaxed_in": "r²SCAN", "starting_structure": "a calculated one from the Alexandria database"}, "values": {"sites": {"Ba1": {"Vzz_1e21_V_per_m2": -7.58, "asymmetry": 0.63, "Vzz_axis": "along c", "isotope": "137Ba", "quadrupole_coupling_size_MHz": 43.3, "highest_NQR_line_MHz": 23.0}, "Ba2": {"Vzz_1e21_V_per_m2": -5.38, "asymmetry": 0.22, "Vzz_axis": "at 57° to its shortest bond (to Ge)", "isotope": "137Ba", "quadrupole_coupling_size_MHz": 30.7, "highest_NQR_line_MHz": 15.5}, "Ge": {"Vzz_1e21_V_per_m2": 11.8, "asymmetry": 0.92, "isotope": "73Ge", "quadrupole_coupling_size_MHz": 56.0, "highest_NQR_line_MHz": 8.66}, "Si1": {"Vzz_1e21_V_per_m2": 4.42, "asymmetry": 0.29}, "Si2": {"Vzz_1e21_V_per_m2": -4.36, "asymmetry": 0.71}}}, "ground_state": {"method": "r²SCAN", "program": "dft", "energy_above_hull_meV_per_atom": 103, "magnetic_order": "none"}, "notes_on_the_results": {"notes": ["At Ge, Si1 and Si2, a coarser mesh of k-points may change the gradient by up to a quarter, or by 0.04 × 10²¹ V/m² where it is small.", "Where the asymmetry is near 1, Vzz's sign and axis say little."]}, "run_times": {"this_property": ["r²SCAN single point with electric field gradients, 2 runs (10 atoms): 28 s (675 k-points) and 42 s (1,512 k-points) on 16 vCPUs (Intel Xeon)."]}}